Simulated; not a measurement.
{"formula": "Fe15Pd", "space_group": "Pm-3m", "property": "magnetic moments under pressure", "method": {"name": "r²SCAN, from cells of slightly less and more volume with the shape and atoms relaxed, at 0 K", "program": "dft", "known_error": "In our tests of r²SCAN on three strongly magnetic metals, the net moment's fall with pressure was within 12% of the measured one in two of them, but three times too small in YFe₂, and in 29 crystals whose d ln m/d ln V was 1 or more, another meta-GGA found no magnetic order in half, and typically differed by a factor of two in the rest."}, "notes": ["The remaining notes are on the crystal's structure and ground state.", "r²SCAN puts the magnetic metals Cr, Fe and Co too low in energy beside many of their compounds, so one that has been made can seem unstable, most of all where that element is among its competing phases.", "r²SCAN can give a metal moments that are too large, or that the real one lacks, and can choose the wrong order."], "caution": "Some of these results are doubtful; see the notes after them.", "structure": {"cell": {"a": 5.763}, "sites": [["Fe", "1a", 0, 0, 0], ["Fe", "3c", 0, 0.5, 0.5], ["Fe", "3d", 0.5, 0, 0], ["Fe", "8g", 0.2455, 0.2455, 0.2455], ["Pd", "1b", 0.5, 0.5, 0.5]], "relaxed_in": "r²SCAN", "starting_structure": "a calculated one, made by putting other elements into a structure from the Materials Project or the Crystallography Open Database and relaxing it with the learned potential PET-OMat"}, "values": {"log_moment_slope_with_log_volume": 0.39, "hydrostatic_bulk_modulus_GPa": 192}, "ground_state": {"method": "r²SCAN", "program": "dft", "energy_above_hull_meV_per_atom": 1, "magnetic_order": "ferromagnetic"}, "notes_on_the_results": {"notes": ["With 2% less and more volume (steps of 0.02 in ln V), and the shape and atoms relaxed, in the same magnetic order, the pressure changes by +4.09 and −3.60 GPa, which is a bulk modulus of 192 GPa.", "The integral of the spin density's size, which is 2.84 μB per atom, changes by −0.72% when squeezed and by +0.82% when stretched, so d ln m/d ln V is 0.39. The net moment changes by −0.155 and +0.235 μB per formula unit.", "Its elastic constants give a hydrostatic bulk modulus of 180 GPa instead, so the modulus and any slopes are rough."]}, "run_times": {"this_property": ["r²SCAN relaxation in a fixed cell, 3 runs (16 atoms, 500 k-points, spin-polarised): from 13 s (1 step) to 21 s (2 steps) on 16 vCPUs (AMD EPYC), summing to 48 s."]}}